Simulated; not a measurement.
{"formula": "ScAu4", "space_group": "I4/m", "property": "shifts of the vibrations at Γ with pressure", "method": {"name": "harmonic modes at Γ, from force constants by perturbation theory in r²SCAN, in cells with 2% less and more volume, with the shape and atoms relaxed", "program": "The DFT code, with our own scripts for the modes and their slopes", "known_error": "In our only test on a metal, Sb, the slope was nearly twice the measured one, while in 14 insulators without moments, half of 62 measured slopes, all under 10 cm⁻¹ per GPa, were met within 0.4."}, "notes": ["A Grüneisen parameter is −d ln ν/d ln V, and a slope is that times the frequency over the bulk modulus, both at zero pressure and 0 K.", "In our tests, two codes' Grüneisen parameters differed by up to 0.15 for lines above 170 cm⁻¹, and mostly by up to 0.4 for those from 90 to 150, and none under 90 was compared. For a line near 90 cm⁻¹ that pressure softens fast, they were −5.9 and −4.4.", "In our tests on 20 non-magnetic metals in r²SCAN, 1.5 times the k-points along each axis changed the highest line's Grüneisen parameter by 3% or less in 18, and by 10 and 14% in the other two.", "The k-points can move a metal's low modes far: in our tests a denser mesh raised one by half in one metal, and made a large imaginary one real in another.", "The values leave out spin–orbit coupling."], "caution": "Some of these results are doubtful; see the notes after them.", "structure": {"cell": {"a": 6.611, "c": 4.051}, "sites": [["Sc", "2a", 0, 0, 0], ["Au", "8h", 0.203, 0.3976, 0]], "relaxed_in": "r²SCAN", "starting_structure": "a calculated one from the Materials Project"}, "values": {"highest_mode_slope_cm-1_per_GPa": 3.4, "highest_mode_gruneisen_parameter": 2.3, "least_gruneisen_parameter_of_modes_from_50_cm-1": 2.07, "modes": [{"frequency_cm-1": 70, "symmetry": "Bg", "allowed_in": "Raman", "gruneisen_parameter": 3.5, "slope_cm-1_per_GPa": 1.7, "kinetic_energy_and_motion": "Au 100%"}, {"frequency_cm-1": 83, "symmetry": "Ag", "allowed_in": "Raman", "gruneisen_parameter": 2.6, "slope_cm-1_per_GPa": 1.5, "kinetic_energy_and_motion": "Au 100%"}, {"frequency_cm-1": 89, "symmetry": "Bu", "allowed_in": "neither Raman nor infrared", "gruneisen_parameter": 3.7, "slope_cm-1_per_GPa": 2.3, "kinetic_energy_and_motion": "Au 100%"}, {"frequency_cm-1": 99, "symmetry": "Eu", "allowed_in": "infrared", "gruneisen_parameter": 2.8, "slope_cm-1_per_GPa": 1.9, "kinetic_energy_and_motion": "Au 97%"}, {"frequency_cm-1": 101, "symmetry": "Eg", "allowed_in": "Raman", "gruneisen_parameter": 3.0, "slope_cm-1_per_GPa": 2.1, "kinetic_energy_and_motion": "Au 100%"}, {"frequency_cm-1": 118, "symmetry": "Ag", "allowed_in": "Raman", "gruneisen_parameter": 3.2, "slope_cm-1_per_GPa": 2.6, "kinetic_energy_and_motion": "Au 100%"}, {"frequency_cm-1": 130, "symmetry": "Bg", "allowed_in": "Raman", "gruneisen_parameter": 2.7, "slope_cm-1_per_GPa": 2.4, "kinetic_energy_and_motion": "Au 100%"}, {"frequency_cm-1": 213, "symmetry": "Au", "allowed_in": "infrared", "gruneisen_parameter": 2.07, "slope_cm-1_per_GPa": 3.1, "kinetic_energy_and_motion": "Sc 95%"}, {"frequency_cm-1": 213, "symmetry": "Eu", "allowed_in": "infrared", "gruneisen_parameter": 2.3, "slope_cm-1_per_GPa": 3.4, "kinetic_energy_and_motion": "Sc 92%"}], "bulk_modulus_GPa": 143, "percent_change_of_axes_for_1_percent_of_volume": {"a": 0.36, "c": 0.28}}, "ground_state": {"method": "r²SCAN", "program": "dft", "energy_above_hull_meV_per_atom": 0, "magnetic_order": "none"}, "notes_on_the_results": {"notes": ["If it's really a metal, free electrons largely hide the infrared lines.", "A separate calculation of its harmonic spectrum, by frozen waves, found no imaginary mode at its own wavevectors."]}, "run_times": {"this_property": ["r²SCAN relaxation in a fixed cell, 5 runs (5 atoms, 1,215 k-points): from 9 s (1 step) to 13 s (3 steps) on 16 vCPUs (AMD EPYC), summing to 55 s.", "r²SCAN DFPT Γ-point phonons with their ground state, 3 runs (5 atoms, 1,215 k-points): 6.0 to 7.3 min each on 16 vCPUs (AMD EPYC), summing to 19 min.", "Together these used 5.4 vCPU-hours."]}}